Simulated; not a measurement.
{"formula": "Cu2WSe4", "space_group": "P-42m", "property": "Bader charges", "method": {"name": "r²SCAN+rVV10, with Bader's analysis of the density", "program": "our DFT code", "known_error": "In our tests on over 100 crystals, our DFT code's and VASP's mean charges of an element differed by 0.01 e in the median, and by about 0.3 e at most, in perchlorates, where our DFT code's match a calculation with all the electrons."}, "notes": ["A Bader charge is not an oxidation state: in a salt it's usually smaller, and in an alloy it also counts how the atoms share the space.", "Our own script averages the atoms' charges, and gives any maximum of the density on a bond between two like atoms of a non-metal or metalloid to those atoms.", "The values leave out spin–orbit coupling.", "The remaining notes are on the crystal's structure and ground state.", "r²SCAN+rVV10 puts Cu's and Ag's filled d levels too high, so such a compound's gap is typically 0.6 to 1.1 eV too narrow, and can close."], "caution": "The crystal's structure or ground state is in some doubt; see the notes after the results.", "structure": {"cell": {"a": 5.511, "c": 5.514}, "sites": [["Cu", "2e", 0.5, 0, 0], ["W", "1a", 0, 0, 0], ["Se", "4n", 0.2433, 0.2433, 0.2559]], "relaxed_in": "r²SCAN+rVV10", "starting_structure": "a calculated one from the Alexandria database"}, "values": {"mean_charges_e": {"Cu": 0.38, "W": 1.35, "Se": -0.53}, "mean_basin_volumes_Å3": {"Cu": 14.2, "W": 15.8, "Se": 30.8}}, "ground_state": {"method": "r²SCAN+rVV10", "program": "our DFT code", "energy_above_hull_meV_per_atom": 14, "magnetic_order": "none"}, "notes_on_the_results": {"notes": ["The remaining notes are on the crystal's structure and ground state.", "Another structure of this formula, one from the Materials Project in space group I-42m, lies 8 meV per atom below the crystal."]}, "run_times": {"this_property": ["Our DFT code, r²SCAN+rVV10 single point with Bader charges (7 atoms, 250 k-points): 26 s on 4 vCPUs (AMD EPYC)."]}}